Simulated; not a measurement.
{"formula": "CoPtP", "space_group": "F-43m", "property": "orbital make-up of the electronic states", "method": {"name": "r²SCAN, with Löwdin's projections of the states", "program": "our DFT code", "known_error": "In our tests on 61 crystals, our DFT code and VASP agreed within 0.05 eV on a centre and 1 point on a share nine times in ten, but another choice of orbitals often changes a share by 10 to 60% of itself, and typically moves a centre by 0.1 eV, or by 0.3 for an early metal's d and 0.7 for a metal's p."}, "notes": ["Our DFT code projects the states on free atoms' orbitals, made orthogonal by Löwdin's method, and our own script averages over energy, so counts and shares are approximate.", "A shell's centre is the mean energy of the middle 80% of its filled states, over all its element's atoms, and its marks are the means around their 10% and 90% points. Its count includes its share of the bonds, so a formally empty shell has one too.", "Energies are from the Fermi level, and states are counted down to −12 eV, or −17 for P 3p. A shell may have gaps between its marks, so its centre is a mean and needn't be a level. Weight in a distant band can pull a mark far out, and the centre too.", "Densities of states are of both spins, and are converged to about 5%, except beside narrow peaks and in dips. Those at the Fermi level are averaged over about 0.1 eV, so beside a steep edge they take in its tail.", "The rest of the states lies in shells that aren't named, such as most elements' outer s, or in no orbital, as between the atoms. Most metals' empty p shells aren't projected on, so their neighbours' counts and shares take in part of that weight.", "These states are calculated without spin–orbit coupling, which would split Pt 5d.", "The remaining notes are on the crystal's structure and ground state.", "r²SCAN puts the magnetic metals Cr, Fe and Co too low in energy beside many of their compounds, so one that has been made can seem unstable, most of all where that element is among its competing phases.", "r²SCAN can give a metal moments that are too large, or that the real one lacks, and can choose the wrong order."], "caution": "The crystal's structure or ground state is in some doubt; see the notes after the results.", "structure": {"cell": {"a": 5.448}, "sites": [["Co", "4a", 0, 0, 0], ["Pt", "4b", 0.5, 0.5, 0.5], ["P", "4c", 0.25, 0.25, 0.25]], "relaxed_in": "r²SCAN", "starting_structure": "a calculated one from the Alexandria database"}, "values": {"filled_shells": {"Co 3d": {"electrons_per_atom": 7.9, "centre_eV": -2.05, "lower_mark_eV": -4.6, "upper_mark_eV": -0.8}, "Pt 5d": {"electrons_per_atom": 8.7, "centre_eV": -4.77, "lower_mark_eV": -7.3, "upper_mark_eV": -2.0}, "P 3p": {"electrons_per_atom": 3.7, "centre_eV": -6.25, "lower_mark_eV": -8.2, "upper_mark_eV": -1.9}}, "states_at_the_fermi_level_per_eV_per_atom": 0.33, "mean_states_per_eV_per_atom_in_ranges_from_the_fermi_level": {"−1.5 to 0 eV": 0.79, "−0.3 to 0 eV": 0.33, "0 to 0.3 eV": 0.33, "0 to 1.5 eV": 0.54}, "shares_at_the_fermi_level_percent": {"Co 3d": 44, "P 3p": 21, "Pt 5d": 20, "the rest": 15}, "states_at_the_fermi_level_per_eV_per_atom_of_its_element": {"Co 3d": 0.44, "Pt 5d": 0.2, "P 3p": 0.21}}, "ground_state": {"method": "r²SCAN", "program": "our DFT code", "energy_above_hull_meV_per_atom": 64, "magnetic_order": "antiferromagnetic"}, "notes_on_the_results": {"notes": ["Within 1.5 eV of the Fermi level the density of states, per eV and atom and averaged over about 0.1 eV, is highest (1.55) at −0.95 eV. Within 1.5 eV of the Fermi level it is lowest (0.32) at +0.30 eV.", "The remaining notes are on the crystal's structure and ground state.", "Another structure of this formula, one built by analogy with a form of CoPdP, in space group P4/nmm, lies 14 meV per atom below the crystal."]}, "run_times": {"this_property": ["Our DFT code, r²SCAN single point with density of states (6 atoms, 567 k-points, 3,468-point k-mesh for the density of states, spin-polarised): 25 s on 16 vCPUs (Intel Xeon)."]}}